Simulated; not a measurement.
{"formula": "K2CaSnBr6", "space_group": "R3", "property": "refractive index and optical absorption", "method": {"name": "r²SCAN+rVV10 by independent particles, moved to HSE06's gap, without excitons, local fields, phonons or spin–orbit coupling", "program": "dft", "known_error": "In our tests on 54 crystals with direct gaps over 1.2 eV, it missed the refractive index measured below the gap by 3% on average, while Abbe numbers were about a quarter too high, and absorption near the edge was often only half the measured."}, "notes": ["The onsets rest on HSE06's gap, which is too narrow in such halides, and leave out excitons, which lower a real edge and so take back part of that error. In our tests on five, that gap lay from 1.5 eV under the measured edge of absorption to 0.3 above it.", "Coordinates of k are in the reciprocal axes of the conventional cell.", "The remaining notes are on the crystal's structure and ground state.", "The gap of a halide in r²SCAN+rVV10 is typically 25 to 35% too narrow, by our tests.", "With spin–orbit coupling a gap in r²SCAN+rVV10 is usually too narrow, so it needn't be nearer the real one than the gap without."], "caution": "Some of these results are doubtful; see the notes after them.", "values": {"refractive_index_at_long_wavelengths": 1.87, "electronic_permittivity": 3.49, "refractive_index_at_589_nm": 1.94, "refractive_index_at_589_nm_by_polarisation": {"across c": 1.94, "along c": 1.93}, "birefringence_at_long_wavelengths": 0.019, "birefringence_at_589_nm": 0.019, "abbe_number": 17, "onset_of_direct_absorption_at_1_per_μm_eV": 4.14, "onset_above_band_gap_eV": 0.03, "onset_of_direct_absorption_at_10_per_μm_eV": 4.24, "direct_absorption_at_589_nm_per_μm": 0, "efficiency_of_an_ideal_solar_cell_0.5_μm_thick_by_direct_absorption_percent": 0.0}, "structure": {"cell": {"a": 7.894, "c": 19.509}, "sites": [["K", "3a", 0, 0, 0], ["K", "3a", 0, 0, 0.4978], ["Ca", "3a", 0, 0, 0.7162], ["Sn", "3a", 0, 0, 0.2169], ["Br", "9b", 0.0677, 0.7278, 0.7914], ["Br", "9b", 0.0721, 0.3525, 0.2926]], "relaxed_in": "r²SCAN+rVV10", "starting_structure": "a calculated one from the Alexandria database"}, "ground_state": {"method": "r²SCAN+rVV10", "program": "dft", "energy_above_hull_meV_per_atom": 45, "magnetic_order": "none"}, "notes_on_the_results": {"notes": ["Every transition is moved up by 0.49 eV, which makes the least direct gap 4.12 eV, as in HSE06. That is also its band gap, to within 0.02 eV.", "The transition across r²SCAN+rVV10's least direct gap, at the zone-boundary point k = (0, 0, 1.5), is allowed: its Kane energy 2|p|²/m is 1.18 eV, as a mean over polarisations (0.00 across c and 3.6 along c).", "The polarisations' onsets lie close together: their spread, from where one reaches 1 per μm to where all do, is 0.08 eV.", "Up to 11 eV, the mean ε₂, smoothed by 0.1 eV, has peaks of 5.7 at 4.6 eV, 4.2 at 6.4 eV, 3.4 at 7.3 eV and 4.1 at 9.0 eV.", "Spin–orbit coupling, which is left out, narrows the least direct gap by 0.10 eV, and may move the onsets by as much."]}, "run_times": {"this_property": ["HSE06 single point with band energies (10 atoms, 16 k-points, bands at 3 k-points): 15 s on 16 vCPUs (Intel Xeon).", "r²SCAN+rVV10 single point with independent-particle optics (10 atoms, 4×4×4 k-mesh, 108 bands, k·p interpolation between the k-points): 39 s on 4 vCPUs (Intel Xeon).", "r²SCAN+rVV10 single point with independent-particle optics (10 atoms, 4×4×4 k-mesh, 1 k-point for the optics, 34 empty bands): 33 s on 4 vCPUs (Intel Xeon).", "Together these used 8.8 vCPU-minutes."]}}